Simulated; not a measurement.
{"formula": "Ti2MnFeIr2Al2", "space_group": "P-4m2", "property": "plasma frequency and Fermi velocity", "method": {"name": "r²SCAN", "program": "The DFT code and BoltzTraP2 26.3.1", "known_error": "In our tests on 28 metals, its plasma frequencies missed the measured ones by 13% in the median and were mostly too high, most of all in the magnets Fe and FeSn, at 1.7 and 2.6 times the measured."}, "notes": ["BoltzTraP2 interpolated the bands from 180 irreducible k-points. The sums over the Fermi surface are at 300 K, without spin–orbit coupling. The plasma frequency is Drude's, unscreened. All electrons are taken to have one mean free path λ, which isn't calculated. Correlations that make electrons heavier are left out.", "These are the figures of the magnetic order that is given, and can change much with that order.", "The remaining notes are on the crystal's structure and ground state.", "r²SCAN puts the magnetic metals Cr, Fe and Co too low in energy beside many of their compounds, so one that has been made can seem unstable, most of all where that element is among its competing phases.", "r²SCAN can give a metal moments that are too large, or that the real one lacks, and can choose the wrong order."], "structure": {"cell": {"a": 4.242, "c": 6.193}, "sites": [["Ti", "2g", 0, 0.5, 0.2629], ["Mn", "1a", 0, 0, 0], ["Fe", "1c", 0.5, 0.5, 0.5], ["Ir", "1b", 0.5, 0.5, 0], ["Ir", "1d", 0, 0, 0.5], ["Al", "2g", 0, 0.5, 0.7423]], "relaxed_in": "r²SCAN", "starting_structure": "a calculated one from the Open Quantum Materials Database"}, "values": {"plasma_frequency_eV": 3.04, "rms_fermi_velocity_1e5_m_per_s": 3.2, "resistivity_times_mean_free_path_1e-16_ohm_m2": 18.5, "lowest_plasma_frequency_eV": 2.86, "highest_plasma_frequency_eV": 3.36, "resistivity_times_mean_free_path_along_best_axis_1e-16_ohm_m2": 15.9, "resistivity_times_mean_free_path_along_worst_axis_1e-16_ohm_m2": 20.0, "spin_polarisation_of_current_percent": 24}, "ground_state": {"method": "r²SCAN", "program": "dft", "energy_above_hull_meV_per_atom": 18, "magnetic_order": "ferrimagnetic"}, "notes_on_the_results": {"notes": ["The plasma frequency is 2.86 eV in the ab plane and 3.36 along c, with a root mean square of 3.04.", "The resistivity times λ is 20.0 × 10⁻¹⁶ Ω m² in the ab plane and 15.9 along c, with a harmonic mean of 18.5.", "The mean plasma frequency is 2.39 eV for the majority spin and 1.87 eV for the minority spin, which add in squares. In these sums the two spins have 0.18 and 0.30 states per eV and atom, with root-mean-square velocities of 4.17 and 2.47 × 10⁵ m/s. With one relaxation time, the current's spin polarisation is 24%, in favour of the majority spin."]}, "run_times": {"this_property": ["r²SCAN single point with band energies, 3 runs (8 atoms, 810 k-points, spin-polarised): from 24 s (bands at 75 k-points) to 35 s (bands at 180 k-points) on 16 vCPUs (AMD EPYC), summing to 93 s.", "BoltzTraP2, band interpolation and Boltzmann transport, 2 runs (8 atoms): 5 s (8 bands, 75 irreducible k-points) and 5 s (9 bands, 180 irreducible k-points) on 4 vCPUs (AMD EPYC).", "Together these used 25 vCPU-minutes."]}}